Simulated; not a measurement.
{"formula": "Tl3Nd2DySe6", "space_group": "C2/m", "property": "refractive index and optical absorption", "method": {"name": "r²SCAN+rVV10 by independent particles, moved to HSE06's gap, without excitons, local fields, phonons or spin–orbit coupling", "program": "our DFT code", "known_error": "We have no test with 4f electrons held in the core, and in our tests on 54 other crystals with direct gaps over 1.2 eV, it missed the refractive index measured below the gap by 3% on average."}, "notes": ["If p, d or f levels of Tl form a band edge, spin–orbit coupling mixes them, which can brighten a weak or forbidden transition, though not one that parity forbids, and can shrink the spread between polarisations. The 4f electrons of Nd and Dy are held in the core, so every transition from or to them is missing, and the real crystal can absorb light below these onsets.", "The onsets share the error of HSE06's gap. In our tests on six semiconductors with 4f electrons in the core, HSE06's gap was narrower than the measured one, mostly an edge of absorption, by 0.35 eV on average and by up to 0.6.", "Coordinates of k are in the reciprocal axes of the conventional cell.", "The remaining notes are on the crystal's structure and ground state.", "Nd and Dy are calculated as trivalent, with their 4f electrons held in the core, so those moments and levels are left out. Their PAW files are pslibrary's, regenerated with an added f projector that was set by agreement with VASP.", "The gap in r²SCAN+rVV10 is typically 20 to 30% too narrow, by our tests.", "The ground state's values with spin–orbit coupling are our DFT code's without it, plus the changes that VASP finds in r²SCAN, since our DFT code can't add it with our PAW files that hold 4f electrons in the core."], "caution": "Some of these results are doubtful; see the notes after them.", "values": {"refractive_index_at_long_wavelengths": 2.74, "electronic_permittivity": 7.53, "refractive_index_at_589_nm": 3.02, "refractive_index_at_589_nm_by_polarisation": {"along b": 3.0, "along a": 3.0, "perpendicular to the ab plane": 3.07}, "birefringence_at_long_wavelengths": 0.055, "birefringence_at_589_nm": 0.071, "abbe_number": null, "onset_of_direct_absorption_at_1_per_μm_eV": 2.65, "onset_above_band_gap_eV": 0.99, "onset_of_direct_absorption_at_10_per_μm_eV": 3.39, "direct_absorption_at_589_nm_per_μm": 0, "efficiency_of_an_ideal_solar_cell_0.5_μm_thick_by_direct_absorption_percent": 5.7}, "structure": {"cell": {"a": 7.325, "b": 12.683, "c": 8.053, "beta": 107.64}, "sites": [["Tl", "2a", 0, 0, 0], ["Tl", "4g", 0, 0.3314, 0], ["Nd", "4h", 0, 0.1665, 0.5], ["Dy", "2d", 0, 0.5, 0.5], ["Se", "4i", 0.2463, 0, 0.7125], ["Se", "8j", 0.2323, 0.3378, 0.7101]], "relaxed_in": "r²SCAN+rVV10", "starting_structure": "a calculated one from the Alexandria database"}, "ground_state": {"method": "r²SCAN+rVV10", "program": "our DFT code", "energy_above_hull_meV_per_atom": 2, "magnetic_order_without_4f_moments": "none"}, "notes_on_the_results": {"notes": ["Every transition is moved up by 0.28 eV, which makes the least direct gap 2.25 eV, as in HSE06. The band gap in HSE06 is 1.66 eV, and without phonons nothing is absorbed between the two.", "The transition across r²SCAN+rVV10's least direct gap, at the zone-boundary point k = (0, 0, 0.5), is weak: its Kane energy 2|p|²/m is 0.19 eV, as a mean over polarisations. The first transition at that point whose mean Kane energy is 1 eV or more lies 1.12 eV higher.", "Direct absorption that is under 1 per μm, but can still matter in a thick piece, begins at the least direct gap of 2.25 eV.", "Some polarisation reaches 1 per μm at 2.63 eV, and at 2.71 eV all of them do, a spread of 0.08 eV. The first polarisation lies nearly perpendicular to the ab plane and the last along b, 90° apart.", "Up to 9 eV, the mean ε₂, smoothed by 0.1 eV, has peaks of 13 at 3.8 eV, 15 at 4.9 eV and 3.3 at 8.1 eV.", "The mean index rises by 0.2842 from 656 to 486 nm, for an Abbe number of 7.1, which doesn't count, since the crystal absorbs at or near those wavelengths.", "Sunlight (AM1.5G) offers 23.6 mA/cm² above the band gap of 1.66 eV, of which a film 500 nm thick on a mirror, with no reflection at its front, absorbs 4.7 by direct transitions. With only the radiative loss of a perfect absorber with that gap, a film's efficiency would be 5.7%. With so indirect a gap a real film also absorbs with a phonon's help, as silicon does, and could be far more efficient.", "Spin–orbit coupling, which is left out, narrows the least direct gap by an estimated 0.16 eV, and may move the onsets by as much. The absorption at 589 nm could then be much stronger."]}, "run_times": {"this_property": ["Our DFT code, HSE06 single point with band energies (12 atoms, 45 k-points, bands at 7 k-points): 11 min on 16 vCPUs (Intel Xeon).", "Our DFT code, r²SCAN+rVV10 single point with independent-particle optics (12 atoms, 48 k-points, 162 bands, k·p interpolation between the k-points): 3.4 min on 4 vCPUs (Intel Xeon).", "Our DFT code, r²SCAN+rVV10 single point with independent-particle optics (12 atoms, 48 k-points, 1 k-point for the optics, 38 empty bands): 86 s on 4 vCPUs (Intel Xeon).", "Together these used 3.1 vCPU-hours."]}}